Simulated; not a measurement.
{"formula": "RbNdSe2", "space_group": "R-3m", "property": "lattice thermal conductivity", "of": {"temperature_K": 600}, "method": {"name": "the phonons' Boltzmann equation with three-phonon, four-phonon and isotope scattering, and wave-like tunnelling between branches, on forces from r²SCAN+rVV10", "program": "Our DFT code, phono3py 4.13 and FourPhonon 1.3, with our own scripts for the force constants", "known_error": "In our tests near 300 K, some in PBEsol, crystals that were too anharmonic for this method or had imaginary modes came out at 0.3 to 4 times the measured value."}, "notes": ["The 4f levels of Nd, which scatter phonons and hold heat in a real crystal, are left out.", "Wavevectors q are in the reciprocal axes of the conventional cell.", "Our tests of these vibrations against measurement had no crystal with a partly filled 4f shell in the core.", "The remaining notes are on the crystal's structure and ground state.", "Nd is calculated as trivalent, with its 4f electrons held in the core, so their moment and levels are left out. Its PAW file is pslibrary's, regenerated with an added f projector that was set by agreement with VASP.", "The gap in r²SCAN+rVV10 is usually too narrow, but the 4f levels that are left out, above all Pr's and Tb's, can really lie inside a wide gap, and make the real one narrower still."], "caution": "Some of these results are doubtful; see the notes after them.", "values": {"conductivity_W_per_m_K": null}, "structure": {"cell": {"a": 4.335, "c": 23.738}, "sites": [["Rb", "3a", 0, 0, 0], ["Nd", "3b", 0, 0, 0.5], ["Se", "6c", 0, 0, 0.2346]], "relaxed_in": "r²SCAN+rVV10", "starting_structure": "a measured one from the Crystallography Open Database"}, "ground_state": {"method": "r²SCAN+rVV10", "program": "our DFT code", "energy_above_hull_meV_per_atom": 0, "magnetic_order_without_4f_moments": "none"}, "notes_on_the_results": {"notes": ["The conductivity isn't settled, since in displacements as large as thermal motion's at 600 K the cubic forces are 30.8% of the harmonic ones, and we trust force constants of the lattice at rest only up to 30%. Its phonons' widths are on average 3.1% of their frequencies. The fitted force constants give no imaginary phonon.", "The solution itself came to 1.52 W/(m K), as a mean over directions. That and the figures below may be far off, and count as no values. In our tests, crystals that were too anharmonic mostly came out at 0.4 to 0.9 times their measured conductivities, but CuI at 4 times. The force constants were fitted to the forces in 108 randomly displaced supercells, with Born charges found by perturbation theory in our DFT code with r²SCAN.", "By direction, the solution came to 1.76 W/(m K) in the plane of a and b, and 1.02 along c.", "The heat capacity is 1.28 MJ/(m³ K). In displacements as large as classical thermal motion's, the cubic forces are 31% of the harmonic ones. The strongest bonds set that figure, which says little of a loosely held atom. Over all the modes, most of which carry little heat, the phonons' widths are on average 3.1% of their frequencies, and would be 1.9% without four-phonon scattering. Four-phonon collisions make 17% of the scattering of those that carry the heat.", "Half of the heat is carried by phonons below 52 cm⁻¹, and nine tenths below 104, in a spectrum that reaches 198. Half is carried by free paths of over 8.0 nm, in modes that hold 4.9% of the heat capacity. Half is carried by phonons that are faster than 1.8 km/s, and half by those that live longer than 4.6 ps. These medians follow whichever modes still carry the heat, so more scattering can raise them.", "By frequency, in steps of 20 cm⁻¹ from zero, the shares of the heat are 15, 18, 29, 18, 8, 3, 1 and 4%, with 3% above 160. By branch, counted from the lowest at each wavevector, the first 6 carry 30, 27, 21, 3, 8 and 3%, and the other 6 together 8%.", "These are the 8 modes with the largest shares of the heat on this mesh of 3,969 wavevectors, each with its number of equivalent wavevectors, its frequency, speed and lifetime, and their joint share: branch 1 at q = (0, 1/21, 1/3), ×6, 13 cm⁻¹, 2.2 km/s, 75 ps, 2.0%; branch 3 at q = (1/21, 0, 0), ×6, 17 cm⁻¹, 4.0 km/s, 21 ps, 2.0%; branch 2 at q = (1/21, 0, 1/3), ×6, 13 cm⁻¹, 2.2 km/s, 63 ps, 1.8%; branch 2 at q = (1/21, 0, 0), ×6, 10 cm⁻¹, 2.4 km/s, 44 ps, 1.5%; branch 3 at q = (0, 0, 1/3), ×2, 16 cm⁻¹, 3.5 km/s, 46 ps, 1.4%; branch 1 at q = (1/21, 0, 1/3), ×6, 12 cm⁻¹, 1.8 km/s, 58 ps, 1.1%; branch 1 at q = (1/21, 0, 0), ×6, 9 cm⁻¹, 2.2 km/s, 29 ps, 0.8%; branch 2 at q = (2/21, 0, 1/3), ×6, 18 cm⁻¹, 1.9 km/s, 56 ps, 0.8%. The modes nearest Γ also stand for the longer waves that the mesh misses, so their shares, and those of the lowest frequencies, depend on the mesh. The four-phonon rates are sampled at random, so the lifetime and share of a mode that is scattered mostly that way can be far off.", "It would be 25% higher without four-phonon scattering, 1% higher with one isotope of each element, and 3% lower by relaxation times, which treat every collision as resisting the flow. Tunnelling between modes gives 6% of it, or 0.10 W/(m K), which is left out of the shares of the heat above. Our own correction for the longest sound waves, which phono3py's mesh samples poorly, gives 5% of the conductivity. In grains of 100 nm, whose walls scatter every phonon, it is 1.30 W/(m K), or 86% as much. That includes 0.10 W/(m K) of tunnelling, which was calculated again with the walls' scattering added to the modes' widths. Of the heat in those grains, tunnelling aside, half is carried below 56 cm⁻¹ and nine tenths below 112, and the lowest three branches carry 74%. With tunnelling, the conductivity within such a grain is 1.55 W/(m K) along a, 1.55 along b and 0.82 along c. Tunnelling isn't calculated again for the mean values without four-phonon scattering and with one isotope of each element, but is held at 0.10 W/(m K).", "By the fitted force constants, the lowest optical mode at Γ is 72 cm⁻¹, moving the atoms mostly perpendicular to c, with 74% of its kinetic energy on Rb and 23% on Nd; and the lowest mode of the waves that double the cell, at q = (0, 0, 3/2), is 35 cm⁻¹, moving the atoms mostly perpendicular to c, with 56% of its kinetic energy on Nd and 44% on Se. Under 40 cm⁻¹ the fit can be off by tens of cm⁻¹, and can hide a weak instability. A mode can be low because its atoms are heavy, so these shares needn't show which atom is held most loosely.", "A separate calculation of its harmonic spectrum, by frozen waves, found no imaginary mode at its own wavevectors."]}, "run_times": {"this_property": ["Drawing of randomly displaced supercells: 1 s on 4 vCPUs (AMD EPYC).", "Our DFT code, r²SCAN+rVV10 single point, 58 runs: from 10 s (32 atoms, 6 k-points) to 30 s (32 atoms, 18 k-points) on 16 vCPUs (AMD EPYC), summing to 13 min.", "Our DFT code, r²SCAN+rVV10 single point, 54 runs: from 11 s (16 atoms, 12 k-points) to 30 s (24 atoms, 9 k-points) on 4 vCPUs (AMD EPYC), summing to 19 min.", "Our DFT code, r²SCAN DFPT permittivity and Born charges with their ground state (4 atoms, 108 k-points, 256-point k-mesh for the field's response in a reduced basis, 400-point k-mesh for the sum of the electric susceptibility): 2.0 min on 4 vCPUs (AMD EPYC).", "phono3py and FourPhonon, phonon Boltzmann transport with three-phonon scattering and randomly sampled four-phonon processes, after a fit of force constants to given forces (4 atoms, 3,969 three-phonon q-points): 3.4 min on 16 vCPUs (AMD EPYC).", "Together these used 5.8 vCPU-hours."]}}